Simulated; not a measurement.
{"step": "Ga–H + H₂O → Ga–OH + H₂", "site": "a dangling bond on Ga, backed by three As", "place": "1.2 Å into the In₀.₅Ga₀.₅As from interface 1, the upper (110) face of In₀.₅Ga₀.₅As under Al₂O₃", "stack": "Al₂O₃ on In₀.₅Ga₀.₅As(110)", "series": ["a molecule that takes the H off one passivated site (at H110, a dangling bond on Ga, backed by three As) in a stack of Al₂O₃ on In₀.₅Ga₀.₅As(110), by the molecule", "the step X–H + H₂O → X–OH + H₂ (X is the site's own atom), at the dangling bonds in a stack of Al₂O₃ on In₀.₅Ga₀.₅As(110)"], "model": "The clean cell has 262 atoms and is 11.8 × 12.5 Å in the plane. It repeats 18 Å of In₀.₅Ga₀.₅As and 12 Å of amorphous Al₂O₃, with no vacuum. The cell is a periodic stack of 18 Å of In₀.₅Ga₀.₅As(110), at its own r²SCAN lattice in the plane, and 12 Å of amorphous Al₂O₃, of about 3.2 g/cm³. The alloy is ordered, with In and Ga in alternate (110) planes, and Ga in the outer ones. The channel's two faces have 8 Ga–O, 4 As–Al, 2 Ga–H and 2 As–H bonds. The film has just enough oxygen to close every shell. The learned potentials NEP89 and PET-MAD melted the film and cooled it over about 110 ps, with restraints that kept the faces' chosen bonds, the layers and a small dipole, and kept it from crystallising. It was chosen from several such quenches for a clean gap and a weak field in the channel, in r²SCAN. r²SCAN made and undid 12 defects in it, to let it settle, and relaxed its atoms and its period. A real interface has many local structures, and this is only one model. Its faces' As was allowed to bond to the film's metal but not to O, which sets a large dipole. Six As and two Ga atoms there are threefold. In HSE06 the film's bands, and probably its defects' levels with them, lie 1.5 eV lower against the channel than on a cation-terminated (001) face, and the barrier for electrons is 1.2 eV in place of 2.8. Measured barriers are nearer the latter.", "method": "Plane-wave PAW DFT in our DFT code, with waves that fade out about a cutoff of 510 eV and end at 561, the one k-point (¼, ¼, ¼) and 0.01 eV of Gaussian smearing. A model of springs sketched routes for this step, with its possible partners and the sides from which they meet. A learned potential followed those, and proposed 4 routes. The meta-GGA r²SCAN took a single point at each one's top, and relaxed the ends of the lowest 3, with all atoms free in a fixed lattice. It ran a climbing-image nudged elastic band of five inner images on 2 of them, and the one with about the lowest top is given, with a preference for the named bonds and for low ends. The screened hybrid HSE06 then relaxed that route's ends and band again. The values in the double range-separated hybrid HISS are single points on HSE06's structures. The values in r²SCAN+rVV10 and the GGA RPBE are single points on r²SCAN's structures. The periodic images of each stage's fitted dipole are removed by this study's own model of layered dielectrics. Every functional's start, top and end were solved with a search for lower electronic states. This is one step at one site of one model, and another mechanism can be lower. The energies have no vibrations, tunnelling or temperature.", "known_errors": "Against 10 measured activation energies of H₂'s reaction with dangling bonds and of the H's loss, with zero-point terms, HSE06 was 0.35 eV off on average (16% of their size). That missed our marks, but beat predicting no change between like cases. The others' mean misses were: HISS 0.36 eV (17%), r²SCAN 0.39 eV (18%). At the Si and Ge of a channel, its barriers counted from H₂ in the gas were on average 0.33 eV too low (21%), and its energies to free an H atom 0.48 eV too high (18%). Some of the measured barriers count from H₂ dissolved in the oxide, which could move that first error by 0.1 eV (6%) either way. Those are all in Si, SiGe, SiC or SiO₂, and no other material's, passivant's or step's energy was checked. In 162 cases drawn at random, a wider search from another seed found a top over 0.1 eV lower in r²SCAN for 11, by up to 1.05 eV (65% of its barrier). In 124 cases, VASP's r²SCAN barrier on the same structures differed by 0.01 eV on average (0.9%).", "notes": ["In r²SCAN another route's end, with the products placed otherwise, lies 0.43 eV under this one's, so the barrier from there is that much higher.", "The two paths differ in whether Al204–H263 changes, so some of the functionals' spread may come from that."], "conventions": "The reaction energy is the end's less the start's. Each is this route's own local minimum, with the reactants or the products side by side, and their lowest form can lie well under it. Atoms keep their numbers in the clean stack, but for added ones and the site's own H, which follow those, and z runs across the layers. Each near atom is given in one periodic image, so a bond may cross the cell's edge. An IAO charge is an atom's charge in our DFT code's intrinsic atomic orbitals.", "bonds_in_HSE06": {"broken": ["Ga100–H263", "Al204–H263", "O264–H266"], "formed": ["Ga100–O264", "H263–H266"]}, "barrier_eV": {"HSE06": 0.88, "HISS": 0.89, "r²SCAN": 0.81, "r²SCAN+rVV10": 0.82, "RPBE": 0.77}, "reverse_barrier_eV": {"HSE06": 0.85, "HISS": 0.9, "r²SCAN": 0.85, "r²SCAN+rVV10": 0.86, "RPBE": 0.8}, "reaction_energy_eV": {"HSE06": 0.02, "HISS": -0.01, "r²SCAN": -0.04, "r²SCAN+rVV10": -0.04, "RPBE": -0.03}, "eV over the neutral passivated site alone and H₂O in the gas": {"start": {"HSE06": -0.32, "HISS": -0.34, "r²SCAN": -0.56, "r²SCAN+rVV10": -0.78, "RPBE": 0.21}, "top": {"HSE06": 0.56, "HISS": 0.55, "r²SCAN": 0.26, "r²SCAN+rVV10": 0.04, "RPBE": 0.98}, "end": {"HSE06": -0.3, "HISS": -0.35, "r²SCAN": -0.6, "r²SCAN+rVV10": -0.82, "RPBE": 0.18}}, "agreement_of_the_functionals": {"spread_of_the_barrier": "0.12 eV, or 14% of HSE06's barrier", "all_give_the_reaction_energy_one_sign": false}, "paths": {"HSE06": {"distance_along_it_angstrom": [0.0, 0.76, 1.6, 2.37, 3.4, 4.42, 5.32], "uncorrected_energy_eV": [0.0, 0.06, 0.32, 0.88, 0.58, 0.1, 0.02], "lengths_angstrom": {"Ga100–H263": [1.7, 1.69, 1.65, 1.91, 2.3, 2.49, 2.47], "Ga100–O264": [3.22, 3.17, 3.06, 3.01, 2.63, 2.06, 2.01], "Al204–H263": [1.94, 2.05, 2.45, 2.6, 2.58, 2.7, 2.76], "H263–H266": [2.1, 1.81, 1.36, 0.83, 0.75, 0.75, 0.75], "O264–H266": [0.97, 0.97, 1.0, 1.51, 1.96, 2.33, 2.7]}}, "r²SCAN": {"distance_along_it_angstrom": [0.0, 0.74, 1.67, 2.4, 3.46, 4.25, 5.24], "uncorrected_energy_eV": [0.0, 0.06, 0.35, 0.81, 0.48, 0.07, -0.04], "lengths_angstrom": {"Ga100–H263": [1.69, 1.68, 1.64, 1.91, 2.31, 2.47, 2.47], "Ga100–O264": [3.22, 3.17, 3.04, 2.99, 2.57, 2.1, 2.02], "H263–H266": [2.1, 1.81, 1.31, 0.83, 0.75, 0.74, 0.75], "O264–H266": [0.97, 0.97, 1.01, 1.52, 1.97, 2.25, 2.68]}}}, "hydrogen's_vibrations_in_r²SCAN": {"moving_atoms_with_all_others_held": ["H263", "H266"], "harmonic_modes_per_cm": {"start": [397, 654, 866, 1090, 1522, 3502], "top": ["348i", 456, 959, 1093, 1253, 2981], "end": [310, 493, 525, 546, 628, 4284]}, "zero_point_energy_to_add_eV": {"barrier": {"H": -0.08, "D": -0.057}, "reverse_barrier": {"H": -0.003, "D": -0.002}, "reaction_energy": {"H": -0.077, "D": -0.055}}}, "rates": {"about": "Estimates as (kT/h) exp(−barrier/kT), with any zero-point term above, and with no entropy or tunnelling. They are for atoms that already lie as at that end, so the supply of a reactant isn't in them. A barrier under 0.15 eV has none, nor has a path with no top between its ends, or an end that is held or that lies over a dip. The isotope ratio is from the harmonic partition functions of the modes above. An error of 0.1 eV is a factor of 18 at 125 °C, and of 6 at 400 °C.", "forward at 125 °C": {"log10_per_second": {"HSE06": 2.8, "HISS": 2.7, "r²SCAN": 3.7, "r²SCAN+rVV10": 3.6, "RPBE": 4.2}, "spread_in_decades": 1.5, "rate_over_that_with_D_for_every_moving_H": 2.2}, "forward at 400 °C": {"log10_per_second": {"HSE06": 7.2, "HISS": 7.1, "r²SCAN": 7.7, "r²SCAN+rVV10": 7.6, "RPBE": 8.0}, "spread_in_decades": 0.9, "rate_over_that_with_D_for_every_moving_H": 1.8}, "reverse at 125 °C": {"log10_per_second": {"HSE06": 2.2, "HISS": 1.6, "r²SCAN": 2.2, "r²SCAN+rVV10": 2.1, "RPBE": 2.8}, "spread_in_decades": 1.2, "rate_over_that_with_D_for_every_moving_H": 1.6}, "reverse at 400 °C": {"log10_per_second": {"HSE06": 6.8, "HISS": 6.4, "r²SCAN": 6.8, "r²SCAN+rVV10": 6.7, "RPBE": 7.2}, "spread_in_decades": 0.8, "rate_over_that_with_D_for_every_moving_H": 1.7}}, "electrons_in_HSE06": {"gap of In₀.₅Ga₀.₅As, eV": 0.52, "start": {"iao_charges": {"H263": -0.21, "O264": -0.66, "H265": 0.36, "H266": 0.38, "Ga100": 0.12}}, "top": {"iao_charges": {"H263": -0.08, "O264": -0.83, "H265": 0.36, "H266": 0.17, "Ga100": 0.23}}, "end": {"iao_charges": {"H263": 0.0, "O264": -0.76, "H265": 0.38, "H266": 0.04, "Ga100": 0.32}}}, "ends_in_HSE06": {"start": [{"atom": "H263", "bonds_angstrom": {"Ga100": 1.703, "Al204": 1.936}, "bond_angles_degrees": [145.0]}, {"atom": "O264", "bonds_angstrom": {"H266": 0.967, "H265": 0.994, "Al210": 1.974}, "bond_angles_degrees": [106.6, 108.2, 121.6]}, {"atom": "H265", "bonds_angstrom": {"O264": 0.994}}, {"atom": "H266", "bonds_angstrom": {"O264": 0.967}}, {"atom": "Ga100", "bonds_angstrom": {"H263": 1.703, "As102": 2.421, "As89": 2.515, "As99": 2.536}, "bond_angles_degrees": [90.3, 103.1, 106.7, 108.5, 113.2, 132.3]}], "end": [{"atom": "H263", "bonds_angstrom": {"H266": 0.748}}, {"atom": "O264", "bonds_angstrom": {"H265": 0.966, "Al210": 1.891, "Ga100": 2.014}, "bond_angles_degrees": [108.6, 109.5, 139.9]}, {"atom": "H265", "bonds_angstrom": {"O264": 0.966}}, {"atom": "H266", "bonds_angstrom": {"H263": 0.748}}, {"atom": "Ga100", "bonds_angstrom": {"O264": 2.014, "As89": 2.422, "As99": 2.462, "As102": 2.51}, "bond_angles_degrees": [98.2, 98.3, 99.7, 116.5, 120.4, 122.2]}]}, "near_atoms_in_HSE06_angstrom": {"start": {"H266": [0.37, 0.94, -0.2], "H263": [-0.92, -0.57, 0.48], "O264": [0.64, 1.47, 0.57], "Ga100": [-1.67, -0.15, -0.99], "H265": [1.56, 1.79, 0.38], "O203": [0.96, -0.95, 1.82], "Al210": [0.61, 0.72, 2.4], "Al204": [-0.46, -2.02, 1.67], "As89": [0.16, 0.18, -2.68], "O244": [-1.11, 1.3, 2.53], "As102": [-3.29, -1.92, -0.67], "O111": [-0.78, -3.36, 0.54], "As99": [-2.67, 2.17, -0.75], "O217": [2.11, 1.62, 2.49], "In96": [1.7, -1.93, -2.66], "Al163": [2.76, -1.53, 1.91], "Al153": [-2.19, 2.58, 1.61], "O124": [-2.04, -1.64, 2.58], "Al172": [-2.39, 0.1, 2.83], "As108": [3.28, -2.01, -0.54], "In94": [1.88, 2.32, -2.52], "Ga101": [-1.74, -3.73, -1.07], "O231": [-3.52, 1.17, 2.05], "O109": [-0.94, 3.94, 1.18], "As105": [3.53, 2.32, -0.44], "O262": [3.78, -0.11, 1.97], "As86": [0.06, -3.97, -2.75], "Al125": [2.09, 3.2, 3.12], "Al168": [3.83, 1.22, 3.08]}, "top, those over 0.1 Å from the start": {"H266": [0.0, 0.0, 0.0], "H263": [-0.31, -0.73, -0.25], "O264": [0.37, 1.32, 0.62], "Ga100": [-1.54, 0.17, -1.4], "H265": [1.2, 1.68, 0.29], "O203": [0.87, -1.01, 1.89], "Al204": [-0.44, -2.17, 1.91], "As89": [0.28, 0.35, -2.98], "As102": [-3.04, -1.61, -0.68], "O111": [-0.78, -3.36, 0.65], "As99": [-2.67, 2.3, -0.8], "In94": [1.93, 2.44, -2.49], "Ga101": [-1.7, -3.61, -1.02], "As105": [3.49, 2.37, -0.35]}, "end, those over 0.1 Å from the start": {"H266": [0.7, -1.55, -0.37], "H263": [0.03, -1.63, -0.7], "O264": [0.16, 0.99, 0.38], "Ga100": [-1.16, 0.51, -1.07], "H265": [0.96, 1.32, -0.03], "O203": [0.83, -1.09, 1.87], "Al210": [0.48, 0.64, 2.21], "Al204": [-0.5, -2.23, 1.94], "As89": [0.4, 0.42, -2.93], "O244": [-1.2, 1.25, 2.52], "As102": [-2.74, -1.37, -0.57], "O111": [-0.84, -3.44, 0.7], "As99": [-2.68, 2.42, -0.81], "O217": [1.96, 1.55, 2.35], "In96": [1.8, -1.8, -2.76], "Al163": [2.69, -1.62, 1.91], "O124": [-2.07, -1.68, 2.66], "Al172": [-2.48, 0.07, 2.82], "In94": [2.02, 2.52, -2.53], "Ga101": [-1.67, -3.54, -1.01], "As105": [3.5, 2.41, -0.35], "O262": [3.69, -0.18, 1.95], "As86": [0.12, -3.82, -2.73], "Al125": [1.99, 3.1, 3.05], "Al168": [3.71, 1.14, 3.04]}}, "other_routes_in_r²SCAN": ["It came to the given one's energies again."], "run_times": ["r²SCAN relaxation in our DFT code (262 atoms): 150 s on 16 vCPUs (AMD EPYC).", "r²SCAN single point with a search for lower states in our DFT code, 4 runs (262 to 265 atoms): 126 to 528 s each on 32 vCPUs (AMD EPYC, Intel Xeon).", "sketches of the reaction's routes from a model of springs: 4 s on 2 vCPUs (AMD EPYC).", "searches for saddles and their ends with a learned potential, and not DFT (265 atoms): 204 s on one shared H100.", "r²SCAN single point in our DFT code, 4 runs (265 atoms): 69 to 228 s each on 16 vCPUs (AMD EPYC, Intel Xeon).", "r²SCAN relaxation of a reaction's end in our DFT code, 6 runs (265 atoms): 275 to 501 s each on 16 vCPUs (AMD EPYC, AMD EPYC 9755, Intel Xeon, Intel Xeon Platinum 8488C).", "r²SCAN elastic band in our DFT code, 2 runs (265 atoms): 834 to 2,196 s each on 32 vCPUs (AMD EPYC, Intel Xeon).", "HSE06 relaxation in our DFT code (262 atoms): 30 s on one H200.", "HSE06 single point with a search for lower states in our DFT code (262 atoms): 59 s on one H200.", "HSE06 relaxation of a reaction's end in our DFT code, 2 runs (265 atoms): 794 to 943 s each on 32 vCPUs (Intel Xeon).", "HSE06 elastic band in our DFT code (265 atoms): 158 s on one H100.", "HSE06 single point with a search for lower states in our DFT code, 3 runs (265 atoms): 54 to 55 s each on one H100.", "HISS single point with a search for lower states in our DFT code, 4 runs (262 to 265 atoms): 71 to 85 s each on one H100.", "RPBE single point with a search for lower states in our DFT code, 4 runs (262 to 265 atoms): 85 to 272 s each on 32 vCPUs (AMD EPYC, Intel Xeon).", "r²SCAN+rVV10 single point with a search for lower states in our DFT code, 4 runs (262 to 265 atoms): 112 to 371 s each on 32 vCPUs (AMD EPYC, AMD EPYC 9755, Intel Xeon).", "r²SCAN displacements of hydrogen in our DFT code, 3 runs (265 atoms): 497 to 1,161 s each on 16 vCPUs (AMD EPYC, AMD EPYC 9755)."]}